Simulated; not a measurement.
{"series": "on amorphous Ta₂O₅ with 4.7 OH per nm²: M(NMe₂)₄ binds at O–H and loses NMe₂ as HNMe₂", "what_changes": "the central atom M", "about": "These values are gathered from the members' own records, and the series may have further members that aren't given here. A pair of members is compared in the methods that have both. The methods disagree on it if two put it in opposite orders, each by more than any stated margin, and it's otherwise too close to tell if one is within that margin. Signs are counted likewise. A percentage is null where the mean size is within the margin. Agreement between methods doesn't show that they're right.", "quantities": [{"quantity": "the adsorption energy, in eV", "methods_and_checks": ["Plane-wave PAW DFT on slabs in the DFT code, with no zero-point terms. A learned potential proposed the structures, r²SCAN+rVV10 converged them, and any other method is a single point on those. This sort of step missed our check against measurements. Against 4 measured apparent activation energies, of silanes with silica's OH and of water with Al–CH₃, with zero-point terms added, r²SCAN+rVV10 was off by 0.27 eV on average (31% of their mean size), and too low in 2. On the same structures the error was 0.26 eV (30%) in HSE06-D3(BJ), 0.28 eV (33%) in rev-vdW-DF2, 0.48 eV (56%) in RPBE. Of 5 differences over 0.3 eV between those cases, r²SCAN+rVV10 had the right sign in 3, and was off by 0.45 eV (55%) on average. One reference was measured in supercritical CO₂, and one is our slope through two measured rates. No barrier of a metal precursor, or on a nitride, was checked. As a rough test of energies, one molecule's ligand exchanges in r²SCAN+rVV10 released this share of a whole cycle's measured heat, which includes the film's condensation: 72% for Al₂O₃. RPBE has no dispersion term, so can put a state that dispersion binds, as it does a large adsorbed molecule, far too high. The methods' agreement is therefore also counted without it."], "members": [{"member": "Ti", "note": "It lies at whichever site of one amorphous patch its own search chose, so a difference from another member can be that of their sites.", "r²SCAN+rVV10": -1.4, "HSE06-D3(BJ)": -1.51, "rev-vdW-DF2": -1.04, "RPBE": 1.47, "ωB97M-V": -1.45}, {"member": "Zr", "note": "Its own record lists a doubt. It lies at whichever site of one amorphous patch its own search chose, so a difference from another member can be that of their sites.", "r²SCAN+rVV10": -1.66, "HSE06-D3(BJ)": -1.71, "rev-vdW-DF2": -1.41, "RPBE": 0.33, "ωB97M-V": -1.61}], "agreement": {"margin": 0.03, "all methods but RPBE": {"on_each_member's_sign": {"agree": 2, "disagree": 0}, "on_each_pair's_order": {"agree": 1, "disagree": 0}}, "all methods": {"on_each_member's_sign": {"agree": 0, "disagree": 2}, "on_each_pair's_order": {"agree": 1, "disagree": 0}}, "HSE06-D3(BJ) against r²SCAN+rVV10": {"on_each_member's_sign": {"agree": 2, "disagree": 0}, "on_each_pair's_order": {"agree": 1, "disagree": 0}, "mean_difference": -0.08, "mean_absolute_difference_as_percent_of_the_mean_size": 5.2, "mean_absolute_difference_in_changes_between_members_as_percent_of_their_mean_size": 23.1}, "rev-vdW-DF2 against r²SCAN+rVV10": {"on_each_member's_sign": {"agree": 2, "disagree": 0}, "on_each_pair's_order": {"agree": 1, "disagree": 0}, "mean_difference": 0.305, "mean_absolute_difference_as_percent_of_the_mean_size": 19.9, "mean_absolute_difference_in_changes_between_members_as_percent_of_their_mean_size": 42.3}, "ωB97M-V against r²SCAN+rVV10": {"on_each_member's_sign": {"agree": 2, "disagree": 0}, "on_each_pair's_order": {"agree": 1, "disagree": 0}, "mean_difference": 0.0, "mean_absolute_difference_as_percent_of_the_mean_size": 3.3, "mean_absolute_difference_in_changes_between_members_as_percent_of_their_mean_size": 38.5}, "RPBE against r²SCAN+rVV10": {"on_each_member's_sign": {"agree": 0, "disagree": 2}, "on_each_pair's_order": {"agree": 1, "disagree": 0}, "mean_difference": 2.43, "mean_absolute_difference_as_percent_of_the_mean_size": 158.8, "mean_absolute_difference_in_changes_between_members_as_percent_of_their_mean_size": 338.5}}}, {"quantity": "the reaction energy, in eV", "methods_and_checks": ["Plane-wave PAW DFT on slabs in the DFT code, with no zero-point terms. A learned potential proposed the structures, r²SCAN+rVV10 converged them, and any other method is a single point on those. This sort of step missed our check against measurements. Against 4 measured apparent activation energies, of silanes with silica's OH and of water with Al–CH₃, with zero-point terms added, r²SCAN+rVV10 was off by 0.27 eV on average (31% of their mean size), and too low in 2. On the same structures the error was 0.26 eV (30%) in HSE06-D3(BJ), 0.28 eV (33%) in rev-vdW-DF2, 0.48 eV (56%) in RPBE. Of 5 differences over 0.3 eV between those cases, r²SCAN+rVV10 had the right sign in 3, and was off by 0.45 eV (55%) on average. One reference was measured in supercritical CO₂, and one is our slope through two measured rates. No barrier of a metal precursor, or on a nitride, was checked. As a rough test of energies, one molecule's ligand exchanges in r²SCAN+rVV10 released this share of a whole cycle's measured heat, which includes the film's condensation: 72% for Al₂O₃. RPBE has no dispersion term, so can put a state that dispersion binds, as it does a large adsorbed molecule, far too high. The methods' agreement is therefore also counted without it."], "members": [{"member": "Ti", "note": "In RPBE another of its products lies lower. It lies at whichever site of one amorphous patch its own search chose, so a difference from another member can be that of their sites.", "r²SCAN+rVV10": -1.94, "HSE06-D3(BJ)": -1.93, "rev-vdW-DF2": -1.62, "RPBE": -0.08, "ωB97M-V": -1.9}, {"member": "Zr", "note": "Its own record lists a doubt. It lies at whichever site of one amorphous patch its own search chose, so a difference from another member can be that of their sites.", "r²SCAN+rVV10": -1.78, "HSE06-D3(BJ)": -1.88, "rev-vdW-DF2": -1.56, "RPBE": -0.58, "ωB97M-V": -1.74}], "agreement": {"margin": 0.03, "all methods but RPBE": {"on_each_member's_sign": {"agree": 2, "disagree": 0}, "on_each_pair's_order": {"agree": 1, "disagree": 0}}, "all methods": {"on_each_member's_sign": {"agree": 2, "disagree": 0}, "on_each_pair's_order": {"agree": 0, "disagree": 1}}, "HSE06-D3(BJ) against r²SCAN+rVV10": {"on_each_member's_sign": {"agree": 2, "disagree": 0}, "on_each_pair's_order": {"agree": 1, "disagree": 0}, "mean_difference": -0.045, "mean_absolute_difference_as_percent_of_the_mean_size": 3.0, "mean_absolute_difference_in_changes_between_members_as_percent_of_their_mean_size": 68.7}, "rev-vdW-DF2 against r²SCAN+rVV10": {"on_each_member's_sign": {"agree": 2, "disagree": 0}, "on_each_pair's_order": {"agree": 1, "disagree": 0}, "mean_difference": 0.27, "mean_absolute_difference_as_percent_of_the_mean_size": 14.5, "mean_absolute_difference_in_changes_between_members_as_percent_of_their_mean_size": 62.5}, "ωB97M-V against r²SCAN+rVV10": {"on_each_member's_sign": {"agree": 2, "disagree": 0}, "on_each_pair's_order": {"agree": 1, "disagree": 0}, "mean_difference": 0.04, "mean_absolute_difference_as_percent_of_the_mean_size": 2.2, "mean_absolute_difference_in_changes_between_members_as_percent_of_their_mean_size": 0.0}, "RPBE against r²SCAN+rVV10": {"on_each_member's_sign": {"agree": 2, "disagree": 0}, "on_each_pair's_order": {"agree": 0, "disagree": 1}, "mean_difference": 1.53, "mean_absolute_difference_as_percent_of_the_mean_size": 82.3, "mean_absolute_difference_in_changes_between_members_as_percent_of_their_mean_size": 412.5}}}]}